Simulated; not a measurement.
{"formula": "Na2SrZnSb2", "space_group": "Pmc2_1", "property": "band gap", "method": {"name": "HSE06, without phonons or spin–orbit coupling, but for the values that name the coupling", "program": "dft", "known_error": "In our tests on 27 semiconductors to which it gave under 1 eV, HSE06 missed the measured gap by 0.2 eV on average."}, "notes": ["The change that spin–orbit coupling makes to the gap is from HSE06 made self-consistent with it.", "In our tests on 16 gaps under 4 eV, HSE06 with the coupling was 0.2 eV narrower than measured on average, and it can be 1 eV narrower in an ionic crystal.", "The remaining notes are on the crystal's structure and ground state.", "The ground state's two gaps alone don't show whether spin–orbit coupling has inverted the bands."], "values": {"band_gap_eV": 0.63, "gap_type": "direct", "valence_top_at": "Γ", "conduction_bottom_at": "Γ", "least_direct_gap_eV": 0.63, "band_gap_with_spin_orbit_eV": 0.43, "least_direct_gap_with_spin_orbit_eV": 0.43}, "structure": {"cell": {"a": 4.673, "b": 8.836, "c": 7.993}, "sites": [["Na", "2a", 0, 0.158, 0], ["Na", "2b", 0.5, 0.077, 0.3244], ["Sr", "2a", 0, 0.4496, 0.3492], ["Zn", "2b", 0.5, 0.3204, 0.6994], ["Sb", "2a", 0, 0.1708, 0.6188], ["Sb", "2b", 0.5, 0.3739, 0.0658]], "relaxed_in": "r²SCAN+rVV10", "starting_structure": "a calculated one, made by putting other elements into a structure from the Materials Project or the Crystallography Open Database and relaxing it with the learned potential PET-OMat"}, "ground_state": {"method": "r²SCAN+rVV10", "program": "dft", "energy_above_hull_meV_per_atom": 0, "band_gap_eV": 0.43, "band_gap_with_spin_orbit_eV": 0.27, "magnetic_order": "none"}, "run_times": {"this_property": ["HSE06 single point with band energies, 3 runs (12 atoms): from 23 s (18 k-points, bands at 2 k-points) to 42 s (54 k-points, bands at 3 k-points) on 16 vCPUs (Intel Xeon), summing to 93 s.", "HSE06+SOC single point (12 atoms, 45 k-points): 4.6 min on 16 vCPUs (Intel Xeon).", "HSE06+SOC single point with band energies (12 atoms, 45 k-points, bands at 7 k-points): 3.6 min on 32 vCPUs (Intel Xeon).", "Together these used 3.5 vCPU-hours."]}}